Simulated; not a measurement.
{"fragment": "cyclo[C(CH2CH3)(SiCl2)CHCHCHCH]", "formula": "SiC7H9Cl2", "face": "CoSi₂(111)", "about": "Part of a network of reactions for the thermal atomic layer deposition of CoSi2 on itself. The slab was cut from the crystal at rev-vdW-DF2's lattice (a = 5.349 Å), and is 10.7 Å thick, with its lowest 50% of atoms held and Si outermost. In rev-vdW-DF2 it had the lowest surface energy of 18 endings of 9 low-index faces that aren't polar, each in its smallest cell, at chemical potentials midway between those of the film's equilibria with its two neighbouring solids. In rev-vdW-DF2's tests of this slab with Cl, CO and an adatom, a finer k-mesh than the energies' moved an energy of adsorption by up to 0.02 eV (1.6%), a wider cell (where the site was the same) by 0.01 eV (1.2%), and more held layers by 0.09 eV (7.5%), where the percentages are of those energies' mean size.", "method": "Plane-wave PAW DFT. rev-vdW-DF2 made the structures and vibrations, from starts that learned potentials proposed, and r²SCAN+rVV10, optB88-vdW and RPBE are single points on those structures. optB88-vdW is close kin to rev-vdW-DF2, so their agreement shows little, and RPBE has no dispersion, so it binds large fragments too weakly. A star marks what is adsorbed. Each fragment is alone in its cell on a clean face, where a film that grows is crowded and rough. Energies are electronic, with no zero-point energy unless they say so. The slab is Co48Si96, with its lowest 72 atoms held, in a cell of 1.49 nm² by 30 Å, with a dipole correction. Its k-mesh is 2×2 shifted for structures and 3×3 shifted for energies, which are extrapolated from a Gaussian smearing of 0.2 eV. Each energy had a search for lower electronic states. rev-vdW-DF2's also tested for a magnet, and the other methods have spin only where it found one. Free molecules and solids were relaxed in rev-vdW-DF2 too, in cells and meshes of their own, and each method has one cutoff for them and the slab. Atoms count as bonded within 1.22 times the sum of their covalent radii plus 0.1 Å, and hollows of different stacking aren't told apart. Wavenumbers are with the slab held still, so by the reduced mass the stretch of a bond to one of its atoms is too low, by up to about half where that atom is much the lighter.", "search": "The learned potential PET-MAD relaxed 112 starts, which were made by docking it at random sites. It then tried 96 changes to the lowest. Another learned potential relaxed 144 more starts. DFT relaxed 4 of the proposed structures.", "known_errors": ["Against 9 binding energies of H, O and small molecules on Ru, Rh and Ir, derived from measurements, the mean absolute error was 0.33 eV (29% of the mean size) in rev-vdW-DF2, 0.49 (43%) in r²SCAN+rVV10, 0.33 (29%) in optB88-vdW and 0.29 (25%) in RPBE. In rev-vdW-DF2, all of them were too strong. RPBE's error is mostly that of NH₃ and two alkanes, which it binds too weakly or not at all. In rev-vdW-DF2, 7 differences between them of over 0.2 eV (0.61 on average) were 25% off, and 100% had the right sign. So rev-vdW-DF2 missed our pass mark (0.2 eV and 25%, with differences under 50% off and 85% right in sign). Trends between faces are barely tested. No measured case had a halogen, a precursor or a large ligand, or was on Mo or a compound.", "A random 75 early fragments were searched again, about three times as hard and from another seed. In rev-vdW-DF2 that found a state over 0.1 eV lower (3% of a mean formation energy) in 6 of them, by at most 0.8 eV. The larger ones among them had had about 50 to 65 starts on PET-MAD, where later ones have 112."], "first_starts_that_became_something_else_on_PET-MAD": {"(EtCp)* + SiCl2*": 13, "cyclo[C(CH2CH3)CH(SiCl2)CHCHCH]*": 8, "cyclo[C(CH2CH3)(SiCl)CHCHCHCH]* + Cl*": 7, "[CH3][CH2][C]12[CH][CH][CH][CH]1[Si]2([Cl])[Cl]*": 6, "others": 4}, "formation_energy_eV": {"reaction": "7 CH4(g) + SiH4(g) + 2 HCl(g) → cyclo[C(CH2CH3)(SiCl2)CHCHCHCH]* + 12.5 H2(g)", "rev-vdW-DF2": 4.06, "r²SCAN+rVV10": 4.5, "optB88-vdW": 4.18, "RPBE": 7.36, "range": "3.30 eV, 66% of their mean size (0.44 eV without RPBE)", "signs": "agree"}, "in_rev-vdW-DF2": {"bonded": "Si to 1 Co and 3 Si; C to 1 Si (×2); C to 1 Co and 1 Si (×2)", "bonds_to_the_slab_Å": {"Si9–Co(s)": [2.33], "Si9–Si(s)": [2.69, 2.9, 2.9], "C12–Si(s)": [2.0], "C14–Si(s)": [2.01], "C14–Co(s)": [2.25], "C16–Si(s)": [2.01], "C16–Co(s)": [2.26], "C18–Si(s)": [1.99]}, "own_bonds_Å": {"C1–C5": 1.53, "C5–C8": 1.54, "C8–Si9": 1.9, "Si9–Cl10": 2.12, "Si9–Cl11": 2.12, "C8–C12": 1.55, "C12–C14": 1.54, "C14–C16": 1.6, "C8–C18": 1.55, "C16–C18": 1.54}, "bader_charge_e": -1.91, "bader_charges_e": {"C1": 0.03, "C5": 0.05, "C8": -0.58, "Si9": 1.93, "Cl10": -0.74, "Cl11": -0.74, "C12": -0.51, "C14": -0.48, "C16": -0.48, "C18": -0.51}, "work_function_eV": {"clean": 5.15, "with_it": 4.83}, "d_band_centre_of_the_bonded_atoms_when_clean_eV": -1.25, "largest_move_of_a_slab_atom_Å": 0.23, "poses_and_their_eV_above_it_on_the_structures_mesh": [["Si to 1 Co and 3 Si; C to 1 Si (×2); C to 1 Co and 1 Si (×2)", 0.0], ["Si to 1 Si; C to 1 Si (×2); C to 1 Co and 1 Si (×2)", 0.05], ["Si to 1 Co and 2 Si; C to 1 Co and 1 Si (×2)", 0.13], ["Si to 1 Co and 2 Si; C to 1 Co; C to 1 Si", 0.14]], "structure_Å": "C1 0.00 0.00 4.53; H2 -0.03 0.00 5.63; H3 0.57 0.89 4.22; H4 0.56 -0.89 4.22; C5 -1.42 0.00 3.97; H6 -1.97 -0.88 4.35; H7 -1.96 0.89 4.35; C8 -1.53 0.00 2.43; Si9 -3.32 0.00 1.78; Cl10 -4.22 -1.65 2.74; Cl11 -4.22 1.66 2.74; C12 -0.86 -1.24 1.77; H13 -0.81 -2.09 2.47; C14 0.55 -0.80 1.35; H15 1.34 -1.20 2.00; C16 0.55 0.80 1.35; H17 1.34 1.20 2.00; C18 -0.86 1.24 1.77; H19 -0.81 2.09 2.46; Co(s) -3.05 0.00 -0.54; Si(s) -1.82 -1.85 0.13; Si(s) -5.25 0.00 -0.09; Si(s) -1.81 1.85 0.13; Co(s) 0.42 -1.88 -0.62; Si(s) 1.51 0.00 -0.22; Co(s) 0.42 1.88 -0.63"}, "run_times": ["a search for a fragment's poses with the learned potential PET-MAD (163 atoms): 1,155 s on 16 vCPUs (AMD EPYC).", "relaxations with a learned potential, and not DFT (163 atoms): 28 s on one shared H100.", "rev-vdW-DF2 relaxation of a slab, 5 runs (144 to 163 atoms): 66 to 385 s each on 16 vCPUs (AMD EPYC, Intel Xeon).", "rev-vdW-DF2 single point on a slab, with a search for lower electronic states, 3 runs (144 to 163 atoms): 41 to 635 s each on 16 vCPUs (AMD EPYC).", "r²SCAN+rVV10 single point on a slab, with a search for lower electronic states, 2 runs (144 to 163 atoms): 256 to 479 s each on 16 vCPUs (AMD EPYC, Intel Xeon).", "optB88-vdW single point on a slab, with a search for lower electronic states, 2 runs (144 to 163 atoms): 76 to 93 s each on 16 vCPUs (AMD EPYC).", "RPBE single point on a slab, with a search for lower electronic states, 2 runs (144 to 163 atoms): 65 to 119 s each on 16 vCPUs (AMD EPYC).", "a run of the DFT code that needed more memory (163 atoms): 701 s on 16 vCPUs (AMD EPYC).", "rev-vdW-DF2 single point on a slab, with a search for lower electronic states (163 atoms): 621 s on 32 vCPUs (Intel Xeon).", "rev-vdW-DF2 force constants of an adsorbate by finite differences in the DFT code, 4 runs (163 atoms): 830 to 4,286 s each on 16 vCPUs (AMD EPYC, Intel Xeon)."]}